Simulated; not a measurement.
{"formula": "Co2Ni2Pt7", "space_group": "P-1", "property": "orbital make-up of the electronic states", "method": {"name": "r²SCAN, with Löwdin's projections of the states", "program": "our DFT code", "known_error": "In our tests on 61 crystals, our DFT code and VASP agreed within 0.05 eV on a centre and 1 point on a share nine times in ten, but another choice of orbitals often changes a share by 10 to 60% of itself, and typically moves a centre by 0.1 eV, or by 0.3 for an early metal's d and 0.7 for a metal's p."}, "notes": ["Our DFT code projects the states on free atoms' orbitals, made orthogonal by Löwdin's method, and our own script averages over energy, so counts and shares are approximate.", "A shell's centre is the mean energy of the middle 80% of its filled states, over all its element's atoms, and its marks are the means around their 10% and 90% points. Its count includes its share of the bonds, so a formally empty shell has one too.", "Energies are from the Fermi level, and states are counted down to −12 eV. A shell may have gaps between its marks, so its centre is a mean and needn't be a level. Weight in a distant band can pull a mark far out, and the centre too.", "Densities of states are of both spins, and are converged to about 5%, except beside narrow peaks and in dips. Those at the Fermi level are averaged over about 0.1 eV, so beside a steep edge they take in its tail.", "The rest of the states lies in shells that aren't named, such as most elements' outer s, or in no orbital, as between the atoms. Most metals' empty p shells aren't projected on, so their neighbours' counts and shares take in part of that weight.", "These states are calculated without spin–orbit coupling, which would split Pt 5d.", "The remaining notes are on the crystal's structure and ground state.", "r²SCAN puts the magnetic metals Cr, Fe and Co too low in energy beside many of their compounds, so one that has been made can seem unstable, most of all where that element is among its competing phases.", "r²SCAN can give a metal moments that are too large, or that the real one lacks, and can choose the wrong order."], "values": {"filled_shells": {"Co 3d": {"electrons_per_atom": 7.6, "centre_eV": -2.72, "lower_mark_eV": -5.1, "upper_mark_eV": -0.6}, "Ni 3d": {"electrons_per_atom": 8.7, "centre_eV": -2.2, "lower_mark_eV": -4.4, "upper_mark_eV": -0.7}, "Pt 5d": {"electrons_per_atom": 9.0, "centre_eV": -3.61, "lower_mark_eV": -6.2, "upper_mark_eV": -1.0}}, "states_at_the_fermi_level_per_eV_per_atom": 0.79, "mean_states_per_eV_per_atom_in_ranges_from_the_fermi_level": {"−1.5 to 0 eV": 1.33, "−0.3 to 0 eV": 0.86, "0 to 0.3 eV": 0.76, "0 to 1.5 eV": 0.71}, "shares_at_the_fermi_level_percent": {"Pt 5d": 46, "Co 3d": 24, "Ni 3d": 20, "the rest": 10}, "states_at_the_fermi_level_per_eV_per_atom_of_its_element": {"Co 3d": 1.03, "Ni 3d": 0.88, "Pt 5d": 0.57}}, "structure": {"cell": {"a": 4.649, "b": 6.082, "c": 6.085, "alpha": 107.71, "beta": 105.15, "gamma": 98.59}, "sites": [["Co", "2i", 0.36, 0.2772, 0.4567], ["Ni", "2i", 0.4559, 0.0914, 0.8199], ["Pt", "1a", 0, 0, 0], ["Pt", "2i", 0.1103, 0.8319, 0.3745], ["Pt", "2i", 0.1952, 0.6482, 0.7286], ["Pt", "2i", 0.2787, 0.4627, 0.1002]], "relaxed_in": "r²SCAN", "starting_structure": "a calculated one from the Alexandria database"}, "ground_state": {"method": "r²SCAN", "program": "our DFT code", "energy_above_hull_meV_per_atom": 29, "magnetic_order": "ferromagnetic"}, "notes_on_the_results": {"notes": ["Within 1.5 eV of the Fermi level the density of states, per eV and atom and averaged over about 0.1 eV, is highest (1.73) at the lower end of that range. Within 1.5 eV of the Fermi level it is lowest (0.35) at the upper end of that range."]}, "run_times": {"this_property": ["Our DFT code, r²SCAN single point with density of states (11 atoms, 392 k-points, 2,160-point k-mesh for the density of states, spin-polarised): 4.6 min on 16 vCPUs (AMD EPYC)."]}}